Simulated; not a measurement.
{"formula": "Sc2(TeO3)3", "space_group": "P6_3/m", "property": "refractive index and optical absorption", "method": {"name": "r²SCAN by independent particles, moved to HSE06's gap, without excitons, local fields, phonons or spin–orbit coupling", "program": "dft", "known_error": "In our tests on 54 crystals with direct gaps over 1.2 eV, it missed the refractive index measured below the gap by 3% on average, while Abbe numbers were about a quarter too high, and absorption near the edge was often only half the measured."}, "notes": ["If p, d or f levels of Te form a band edge, spin–orbit coupling mixes them, which can brighten a weak or forbidden transition, though not one that parity forbids, and can shrink the spread between polarisations.", "The remaining notes are on the crystal's structure and ground state.", "The gap in r²SCAN is typically 20 to 30% too narrow, by our tests."], "caution": "The crystal's structure or ground state is in some doubt; see the notes after the results.", "structure": {"cell": {"a": 8.428, "c": 7.689}, "sites": [["Sc", "4f", "1/3", "2/3", 0.0476], ["Te", "6h", 0.2913, 0.0242, 0.25], ["O", "6h", 0.1278, 0.5225, 0.25], ["O", "12i", 0.1791, 0.76, 0.5671]], "relaxed_in": "r²SCAN", "starting_structure": "a guess, made by putting other elements into another crystal's structure, and relaxing or resizing it with learned potentials"}, "values": {"refractive_index_at_long_wavelengths": 1.89, "electronic_permittivity": 3.57, "refractive_index_at_589_nm": 1.93, "refractive_index_at_589_nm_by_polarisation": {"across c": 1.91, "along c": 1.97}, "birefringence_at_long_wavelengths": 0.054, "birefringence_at_589_nm": 0.057, "abbe_number": 30, "onset_of_direct_absorption_at_1_per_μm_eV": 5.43, "onset_above_band_gap_eV": 0.23, "onset_of_direct_absorption_at_10_per_μm_eV": 5.76, "direct_absorption_at_589_nm_per_μm": 0, "efficiency_of_an_ideal_solar_cell_0.5_μm_thick_by_direct_absorption_percent": 0.0}, "ground_state": {"method": "r²SCAN", "program": "dft", "energy_above_hull_meV_per_atom": 14, "magnetic_order": "none"}, "notes_on_the_results": {"notes": ["Every transition is moved up by 0.92 eV, which makes the least direct gap 5.21 eV, as in HSE06. That is also its band gap, to within 0.02 eV.", "The transition across r²SCAN's least direct gap, at K, is forbidden or nearly so: its Kane energy 2|p|²/m is under 0.01 eV. The first transition at that point whose mean Kane energy is 1 eV or more lies 0.66 eV higher.", "Some polarisation reaches 1 per μm at 5.43 eV, and at 5.54 eV all of them do, a spread of 0.11 eV. By axis, it is first reached at 5.43 eV across c and 5.54 eV along c.", "Up to 12 eV, the mean ε₂, smoothed by 0.1 eV, has peaks of 5.5 at 6.7 eV, 5.6 at 7.6 eV and 3.9 at 10.3 eV.", "The onsets share the error of HSE06's gap. In our tests on crystals other than halides to which it gave 4 to 6 eV, HSE06 missed 14 measured band gaps by 0.4 eV on average, nearly always too narrow, and 28 edges of absorption by as much, either way.", "The remaining notes are on the crystal's structure and ground state.", "The crystal lies 14 meV per atom above another structure of this formula, one built by analogy with a form of In₂Te₃O₉, in space group Pnma.", "Another structure of this formula, a measured one (COD 4338818) in space group P2_1/c, lies 7 meV per atom below the crystal."]}, "run_times": {"this_property": ["HSE06 single point with band energies (28 atoms, 3×3×3 k-mesh, bands at 4 k-points): 38 s on 16 vCPUs (AMD EPYC).", "r²SCAN single point with independent-particle optics (28 atoms, 4×4×4 k-mesh, 240 bands, k·p interpolation between the k-points): 79 s on 4 vCPUs (Intel Xeon).", "r²SCAN single point with independent-particle optics (28 atoms, 4×4×4 k-mesh, 1 k-point for the optics, 73 empty bands): 31 s on 4 vCPUs (Intel Xeon).", "Together these used 17 vCPU-minutes."]}}